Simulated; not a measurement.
{"formula": "In3GaN4", "space_group": "Cm", "property": "barrier to an ion's migration", "of": {"ion": "N", "charge": -3, "mechanism": "vacancy", "path": "the easiest"}, "method": {"name": "r²SCAN in a supercell, on paths from nudged elastic bands in the learned potential PET-MAD", "program": "The DFT code, with UPET 0.3.1 and ASE 3.30 for the paths", "known_error": "Ions with a charge of over 2, whose supercells err more, weren't tested against measurements, but plain r²SCAN missed 15 measured barriers of other vacancies by 0.12 eV on average."}, "caution": "The crystal's structure or ground state is in some doubt; see the notes after the results.", "structure": {"cell": {"a": 12.681, "b": 3.449, "c": 5.992, "beta": 117.93}, "sites": [["In", "2a", 0, 0, 0], ["In", "2a", 0.2441, 0, 0.9068], ["In", "2a", 0.4888, 0, 0.4893], ["Ga", "2a", 0.7457, 0, 0.4176], ["N", "2a", 0.1947, 0, 0.2137], ["N", "2a", 0.4337, 0, 0.0975], ["N", "2a", 0.6827, 0, 0.6624], ["N", "2a", 0.9213, 0, 0.5933]], "relaxed_in": "r²SCAN", "starting_structure": "an ordered model of a disordered alloy, made by putting other elements into a structure from the Materials Project or the Crystallography Open Database and relaxing it with the learned potential PET-OMat"}, "values": {"barrier_eV": null}, "ground_state": {"method": "r²SCAN", "program": "dft", "energy_above_hull_meV_per_atom": 47, "magnetic_order": "none"}, "notes_on_the_results": {"notes": ["No barrier is given, since with the charge of N as a simple ion, the vacancy's supercell has no gap left, so either that isn't its charge or the supercell is too small.", "The search ran in the learned potential PET-MAD, in a supercell of 64 atoms that repeats every 9.1 Å, with the crystal's lattice held. The vacancy is made by removing N³⁻, against a uniform background charge. A real vacancy may take a lower charge than that.", "As the potential relaxes it in this supercell, without DFT, the vacancy is lowest at N2. It is 0.37 eV higher at N4, 0.45 eV higher at N3 and 0.62 eV higher at N1. In r²SCAN, N1 is the lowest, and N3 is 0.31 eV higher, N4 is 0.32 eV higher and N2 is 0.74 eV higher.", "Energies are counted from the vacancy's lowest form, and the potential's values, in the same supercell, are in brackets. Those come from structures that the potential relaxed and DFT didn't. The vacancy's hop calculated in r²SCAN is one from N2 to N2, of 3.45 Å along b, with its saddle at 1.94 eV (2.94).", "The potential's own energies, on structures that it relaxed and DFT didn't, give 2.94 eV in this supercell. Taken as they stand, DFT's give a path along b at 1.94 eV. That figure fails a check, so it may be far off, and doesn't count as a value.", "In the supercell the potential has 3.21 eV for the saddle that limits its own easiest path, and on the same structures, with no atom moved, a second potential, PET-OMat, has 3.07 eV.", "The remaining notes are on the crystal's structure and ground state.", "Another structure of this formula, one from the Materials Project in space group P6_3mc, lies 26 meV per atom below the crystal.", "In r²SCAN, a gap as narrow as this crystal's is often half the real one, or less."]}, "run_times": {"this_property": ["The learned potential PET-MAD, relaxations and nudged elastic bands for a vacancy's hops (63 atoms, at least 16 paths, minima and saddles relaxed again with 319 atoms): 23 min on 16 vCPUs (AMD EPYC).", "The learned potential PET-MAD, finite-difference Hessian to precondition DFT's steps, 5 runs (63 atoms): 73 to 77 s each on 4 vCPUs (AMD EPYC), summing to 6.2 min.", "r²SCAN single point, 28 runs (63 atoms, 9 k-points, charged cell): 11 to 19 s each on 16 vCPUs, summing to 7.4 min.", "Together these used 8.6 vCPU-hours."]}}